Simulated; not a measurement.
{"formula": "MgB", "space_group": "Fmmm", "property": "electric field gradients and quadrupole couplings", "method": {"name": "r²SCAN", "program": "dft", "known_error": "In our tests on 74 crystals, 83 quadrupole couplings of various elements lay typically 10% from the measured ones, and within 25% four times in five, though small ones can be far off."}, "notes": ["The gradients are for atoms at rest. Vzz is the tensor's principal value of largest size. A coupling is the size of eQVzz/h, for the isotope's tabulated quadrupole moment Q (Stone, IAEA, INDC(NDS)-0833, 2021)."], "caution": "Some of these results are doubtful; see the notes after them.", "values": {"sites": {"Mg": {"Vzz_1e21_V_per_m2": -0.39, "asymmetry": 0.32, "isotope": "25Mg", "quadrupole_coupling_size_MHz": 1.9, "highest_NQR_line_MHz": 0.559}, "B": {"Vzz_1e21_V_per_m2": 1.68, "asymmetry": 0.03, "Vzz_axis": "along c", "isotope": "11B", "quadrupole_coupling_size_MHz": 1.65, "highest_NQR_line_MHz": 0.826}}}, "structure": {"cell": {"a": 3.131, "b": 5.397, "c": 12.017}, "sites": [["Mg", "8i", 0, 0, 0.1377], ["B", "8h", 0, 0.3326, 0]], "relaxed_in": "r²SCAN", "starting_structure": "a calculated one from the Alexandria database"}, "ground_state": {"method": "r²SCAN", "program": "dft", "energy_above_hull_meV_per_atom": 18, "magnetic_order": "none"}, "notes_on_the_results": {"notes": ["By Löwdin's projections, B's p orbital along the axis of Vzz holds 1.03 electrons, and the two across it 1.00 each on average. These counts move charge from anions to cations, so they compare only between sites with like neighbours, and to about 0.03 electron. In our tests an imbalance of under 0.2 electron followed the gradient poorly.", "At Mg, a coarser mesh of k-points may change the gradient by up to a quarter, or by 0.04 × 10²¹ V/m² where it is small.", "The remaining notes are on the crystal's structure and ground state.", "Another structure of this formula, one from Alexandria in space group R-3m, lies 7 meV per atom below the crystal."]}, "run_times": {"this_property": ["r²SCAN single point with electric field gradients, 2 runs (4 atoms): 5 s (8,000 k-points) and 14 s (20,736 k-points) on 16 vCPUs (AMD EPYC).", "r²SCAN single point (4 atoms, 4,116 k-points): 18 s on 4 vCPUs (AMD EPYC).", "Together these used 6.3 vCPU-minutes."]}}